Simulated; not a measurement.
{"formula": "ZnSnAs2", "space_group": "I-42d", "property": "the electronic and static permittivities, Born charges and optical vibrations at Γ", "method": {"name": "the dielectric response, starting from the crystal as relaxed in r²SCAN+D4", "program": "our DFT code", "as_run": ["Our DFT code calculated the response to a field by perturbation theory in r²SCAN, and the vibrations at Γ from displacements in r²SCAN+D4, for the relaxed crystal."], "in_general": "Perturbation theory gives the electronic permittivity and, except in most magnets, the Born charges. Where it can't take the ground state's functional, another stands in. Harmonic vibrations give the ions' part. Against measurements, r²SCAN's electronic permittivity was typically 5% off (HSE06's 2%), at worst 31% high or 66% low, and the top frequency 3%. Across 120 crystals, r²SCAN's static permittivity was typically 4% off below 20, and 21% above. Our DFT code gives the electrons' response and force constants. A repeat uses VASP. Our own scripts take slopes where runs give only forces or Berry phases, impose symmetry and sum rules, find the modes, and apply Gonze and Lee's formulas.", "caveats": ["In our tests r²SCAN's ε∞ was 7% above measurement in GaAs, but 29% in Cu₂O, whose band edge has d states."]}, "notes": ["Our DFT code calculated the response to a field by perturbation theory in r²SCAN, and the vibrations at Γ from displacements in r²SCAN+D4, for the relaxed crystal."], "caution": "Some of these results are doubtful; see the notes after them.", "structure": {"cell": {"a": 5.843, "c": 11.72}, "sites": [["Zn", "4a", 0, 0, 0], ["Sn", "4b", 0, 0, 0.5], ["As", "8d", 0.2264, 0.25, 0.125]], "relaxed_in": "r²SCAN+D4", "starting_structure": "a measured one from the Crystallography Open Database"}, "values": {"electronic_permittivity": null, "static_permittivity": null, "refractive_index": null, "birefringence": null, "lowest_optical_vibration_at_Γ_in_cm⁻¹": null, "highest_vibration_at_Γ_without_the_longitudinal_shift_in_cm⁻¹": null, "highest_vibration_at_Γ_with_the_longitudinal_shift_in_cm⁻¹": null}, "notes_on_the_results": {"notes": ["This tool's values are printed only as calculated, and are too unsure to count as results. The response to a field didn't converge with the k-points. Our DFT code puts the error of ε∞ at 4.1.", "Electronic permittivity ε∞, with the ions held: 13.72 in the plane of a and b and 13.78 along c, with a mean of 13.74. Well below the gap and above the vibrations, the mean gives a refractive index of 3.707, and the birefringence is 0.008, with the higher index for a field along c. In r²SCAN, whose gaps are usually too narrow, the least direct gap is only 0.39 eV, so the index and the figures that follow from it may be too large. In our tests r²SCAN's ε∞ was 7% above measurement in GaAs, but 29% in Cu₂O, whose band edge has d states.", "Born charges in e, as means over directions: Zn +1.87, Sn +2.36, As −2.11 (principal values −2.35, −2.04 and −1.96).", "Static permittivity, with the ions free and the cell held: 15.8 in the plane of a and b and 16.0 along c, with a mean of 15.8. Of the 2.09 that the ions add to the mean, 1.22 comes from the vibration at 232 cm⁻¹ (kinetic energy 56% As, 31% Sn and 13% Zn), 0.53 from that at 231 cm⁻¹ (62% As and 32% Sn) and 0.17 from that at 241 cm⁻¹ (63% As and 36% Zn). The polar vibrations' mean frequency, weighted by what each adds and taken over inverse squares, is 232 cm⁻¹. That leaves out those under 225 cm⁻¹, which together add only 0.09.", "Optical vibrations at Γ, without the longitudinal shift, in cm⁻¹: 65* (×2), 82*, 87, 92* (×2), 167* (×2), 186, 187, 193, 205, 225* (×2), 226* (×2), 231*, 232* (×2), 237, 241*. Those marked * are infrared-active. The lowest one's kinetic energy is 37% As, 33% Sn and 30% Zn, and the highest one's 63% As and 36% Zn. With the field that a long polar wave brings, the highest frequency in any direction is 252 cm⁻¹, and that vibration's kinetic energy is 53% As and 37% Zn."], "on_the_method": {"caveats": ["This tool's values are printed only as calculated, and are too unsure to count as results.", "In r²SCAN, whose gaps are usually too narrow, the least direct gap is only 0.39 eV, so the index and the figures that follow from it may be too large."]}}, "run_times": {"this_calculation": ["Our DFT code, r²SCAN+D4 finite-difference Γ-point phonons with their ground state (8 atoms, 200 k-points): 66 s on 16 vCPUs (AMD EPYC).", "Our DFT code, r²SCAN DFPT permittivity and Born charges with their ground state, 2 runs (8 atoms): 23 min (200 k-points, 7,488-point non-uniform k-mesh for the field's response in a reduced basis) and 1.9 h (800 k-points, 13,600-point non-uniform k-mesh for the field's response in a reduced basis) on 32 vCPUs.", "Together these used 72 vCPU-hours."]}}